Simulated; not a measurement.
{"material": "amorphous Si₆₅Mg₃₅ oxide", "family": "silicate glasses and oxynitrides", "design": {"base": "Si", "second": "Mg", "second_percent": 35, "third": null, "third_percent": 0, "fourth": null, "fourth_percent": 0, "nitrogen": 0}, "nominal_atomic_percent": {"Mg": 13.21, "O": 62.26, "Si": 24.53}, "method": "One cell of this glass, which learned potentials quenched from the melt and DFT then relaxed. One cell's values scatter about the glass's. Springs kept the hot anions from pairing. So fast a quench leaves more disorder than a real glass has, and the composition may really crystallise or unmix. VASP then calculated the cells in r²SCAN+rVV10 at one k-point, without spin. A cell counts as relaxed if no force is over 0.15 eV/Å. A learned potential proposes how the ions follow a strain or a field, and directions in which it slides are pinned. That can leave one cell's modulus a fifth too high. The moduli are Voigt's averages, an upper bound. Neighbours are counted within 1.32 times the cation's usual distance to its three nearest anions, and their means are over the cations. The mean bond length averages each kind of bond's median. The formation energy is from the elements' crystals and molecules, whose runs had their own cutoff and k-meshes, with no correction. The electrons' responses are plain r²SCAN's. The spectrum is of independent electrons on a finer mesh, with the empty bands raised by HSE06's shift. Tauc's line is fitted where α is 30,000 to 200,000 per cm, and no gap is given where it ends well below the cells' lowest transitions. The index is at 633 nm, from ε∞ in a finite field, with that spectrum's dispersion.", "check_against_measurements": {"summary": "Against measurements on dense films and bulk glasses of oxides and oxynitrides, this method's mean error, and its root-mean-square error in a change, were: density 1% low and 5% (45 cases); Young's modulus 18% low and 21% (29 cases); index 1% high and 3% (34 cases); dielectric constant κ 3% low and 37% (76 cases); Tauc gap 13% low and 23% (31 cases, and 1 with no value). Over amorphous materials of all sorts, they were 1% high and 2% for 50 bond lengths, and 1% high and 13% for 53 coordination numbers. No formation energy or thermal conductivity was compared.", "properties": {"density": {"bar": "met", "least_change_taken_as_resolved": "12%"}, "Young's modulus": {"bar": "missed, with an error in a change of 21% (23% among films), against a bar of 11% and 64% for predicting no change", "least_change_taken_as_resolved": "26%"}, "refractive index": {"bar": "missed, with an error in a change of 4.1% among films, against a bar of 3.5% and 19% for predicting no change", "least_change_taken_as_resolved": "7%"}, "dielectric constant κ": {"bar": "missed, with an error in a change of 37% (45% among films), against a bar of 15% and 90% for predicting no change", "least_change_taken_as_resolved": "57%"}, "Tauc gap": {"bar": "missed, with an error in a change of 23%, against a bar of 9% and 39% for predicting no change", "least_change_taken_as_resolved": "26%"}, "mean bond length": {"bar": "missed, with an error in a change of 2.7% among films, against a bar of 2% and 22% for predicting no change", "least_change_taken_as_resolved": "4%"}, "mean coordination number": {"bar": "missed, with an error in a change of 13% (15% among films), against a bar of 10% and 69% for predicting no change", "least_change_taken_as_resolved": "17%"}}}, "atoms_in_the_cell": {"Mg": 13, "O": 61, "Si": 24}, "density_g_per_cm3": 2.666, "youngs_modulus_gpa": 86.864, "mean_coordination": 4.243, "mean_bond_length_angstrom": 1.785, "formation_energy_ev_per_atom": -2.971, "static_dielectric_constant": 5.937, "refractive_index": 1.565, "tauc_gap_ev": 6.305, "bulk_modulus_gpa": 55.135, "shear_modulus_gpa": 35.099, "electronic_dielectric_constant": 2.417, "hse06_gap_between_levels_at_gamma_ev": 5.696, "failures": [], "structure_from_the_learned_potential": {"cubic_cell_side_angstrom": 10.715, "positions_angstrom": {"Mg": [[1.756, 2.943, 5.015], [1.852, 0.314, 8.553], [3.876, 2.921, 10.279], [5.088, 0.586, 3.044], [6.666, 2.166, 8.631], [5.113, 5.34, 1.847], [4.555, 8.474, 1.548], [0.636, 9.236, 6.617], [1.202, 8.295, 10.617], [5.832, 10.456, 0.192], [1.071, 6.708, 8.107], [6.409, 3.753, 3.981], [9.423, 8.16, 4.722]], "O": [[3.191, 4.371, 8.494], [10.29, 6.012, 4.897], [10.411, 3.36, 4.465], [2.158, 5.057, 4.926], [6.102, 1.213, 1.534], [1.61, 10.576, 2.309], [9.651, 2.866, 7.46], [6.727, 6.166, 9.94], [5.847, 2.838, 10.239], [4.57, 0.485, 6.252], [8.385, 10.308, 1.147], [3.941, 4.827, 0.168], [1.489, 7.237, 3.656], [0.096, 0.386, 7.483], [3.041, 5.584, 2.469], [10.536, 8.723, 1.316], [8.202, 0.994, 7.921], [6.904, 9.858, 6.661], [1.943, 10.154, 10.323], [1.439, 3.019, 7.035], [0.16, 5.11, 8.027], [9.46, 8.42, 6.636], [8.933, 6.839, 8.803], [4.015, 10.513, 1.266], [2.86, 3.084, 3.453], [10.493, 1.14, 0.555], [9.195, 5.256, 0.117], [6.849, 7.843, 4.984], [9.448, 5.035, 2.667], [2.92, 10.196, 4.5], [2.691, 7.914, 1.36], [9.194, 1.186, 5.496], [5.555, 1.983, 4.376], [2.446, 9.876, 7.091], [5.508, 8.508, 10.414], [0.355, 3.635, 1.186], [1.409, 7.307, 6.295], [2.025, 6.503, 9.74], [2.296, 1.829, 0.602], [7.995, 4.467, 4.759], [3.655, 2.881, 6.138], [0.691, 6.185, 1.354], [9.288, 1.41, 2.888], [5.874, 7.077, 2.406], [4.572, 8.65, 5.976], [6.215, 0.224, 9.096], [3.234, 1.829, 8.651], [8.198, 2.26, 0.605], [5.766, 9.469, 3.031], [0.869, 1.213, 4.372], [8.305, 8.39, 3.006], [0.249, 8.433, 8.711], [6.072, 2.634, 6.941], [8.378, 9.346, 8.889], [6.315, 7.719, 7.79], [6.411, 3.848, 1.952], [4.397, 6.604, 8.9], [8.247, 7.71, 0.533], [4.846, 4.874, 3.982], [0.291, 9.458, 4.566], [0.688, 2.813, 9.444]], "Si": [[8.294, 6.463, 10.23], [9.057, 1.074, 1.303], [3.598, 9.953, 6.0], [9.559, 1.294, 7.089], [3.312, 4.568, 3.744], [10.03, 1.765, 4.26], [6.609, 2.619, 0.946], [7.347, 10.336, 8.146], [5.749, 7.343, 9.303], [5.079, 1.987, 5.913], [6.136, 8.457, 6.347], [0.236, 3.582, 8.056], [9.439, 4.722, 4.255], [1.965, 6.765, 2.182], [0.761, 2.39, 0.276], [8.989, 8.784, 1.473], [2.466, 0.141, 0.953], [2.986, 3.03, 7.617], [1.211, 6.403, 5.017], [3.348, 5.622, 9.611], [6.628, 8.147, 3.349], [9.41, 8.27, 8.234], [10.274, 5.039, 1.303], [1.402, 10.401, 3.896]]}}, "structure_relaxed_by_dft": {"cubic_cell_side_angstrom": 10.699, "positions_angstrom": {"Mg": [[1.758, 2.934, 5.013], [1.861, 0.297, 8.536], [3.873, 2.901, 10.274], [5.099, 0.591, 3.03], [6.662, 2.173, 8.612], [5.116, 5.326, 1.848], [4.545, 8.464, 1.561], [0.625, 9.232, 6.602], [1.2, 8.289, 10.588], [5.787, 10.45, 0.182], [1.1, 6.721, 8.078], [6.412, 3.752, 3.986], [9.396, 8.153, 4.723]], "O": [[3.197, 4.38, 8.454], [10.279, 6.018, 4.892], [10.404, 3.364, 4.459], [2.153, 5.047, 4.918], [6.096, 1.211, 1.516], [1.588, 10.566, 2.299], [9.63, 2.869, 7.49], [6.704, 6.149, 9.939], [5.844, 2.844, 10.218], [4.561, 0.472, 6.223], [8.39, 10.288, 1.147], [3.934, 4.808, 0.166], [1.496, 7.234, 3.645], [0.102, 0.391, 7.481], [3.045, 5.579, 2.463], [10.539, 8.695, 1.311], [8.19, 0.989, 7.915], [6.891, 9.839, 6.653], [1.952, 10.137, 10.302], [1.434, 3.0, 7.028], [0.17, 5.141, 7.898], [9.445, 8.411, 6.631], [8.918, 6.817, 8.795], [4.004, 10.502, 1.281], [2.843, 3.075, 3.435], [10.479, 1.136, 0.502], [9.173, 5.225, 0.122], [6.857, 7.826, 4.977], [9.393, 5.038, 2.686], [2.905, 10.148, 4.486], [2.686, 7.9, 1.338], [9.183, 1.202, 5.494], [5.557, 1.981, 4.356], [2.44, 9.853, 7.078], [5.497, 8.502, 10.414], [0.321, 3.6, 1.251], [1.429, 7.321, 6.275], [1.995, 6.47, 9.736], [2.288, 1.831, 0.6], [7.985, 4.455, 4.804], [3.642, 2.861, 6.116], [0.679, 6.151, 1.367], [9.301, 1.406, 2.871], [5.869, 7.061, 2.405], [4.568, 8.616, 5.957], [6.191, 0.23, 9.08], [3.228, 1.826, 8.647], [8.198, 2.262, 0.596], [5.772, 9.46, 3.028], [0.876, 1.209, 4.374], [8.303, 8.372, 2.998], [0.253, 8.424, 8.701], [6.056, 2.631, 6.924], [8.358, 9.325, 8.887], [6.305, 7.699, 7.787], [6.418, 3.842, 1.956], [4.368, 6.617, 8.905], [8.241, 7.689, 0.535], [4.844, 4.857, 3.976], [0.267, 9.445, 4.554], [0.705, 2.923, 9.46]], "Si": [[8.276, 6.438, 10.22], [9.058, 1.07, 1.284], [3.592, 9.92, 5.983], [9.547, 1.302, 7.091], [3.306, 4.558, 3.736], [10.024, 1.767, 4.252], [6.611, 2.62, 0.938], [7.329, 10.318, 8.142], [5.735, 7.334, 9.3], [5.071, 1.976, 5.893], [6.133, 8.432, 6.342], [0.241, 3.613, 8.033], [9.422, 4.723, 4.276], [1.959, 6.752, 2.169], [0.755, 2.406, 0.282], [8.989, 8.765, 1.468], [2.456, 0.145, 0.954], [2.986, 3.023, 7.602], [1.215, 6.401, 5.007], [3.333, 5.606, 9.598], [6.631, 8.133, 3.342], [9.394, 8.252, 8.23], [10.236, 5.016, 1.328], [1.39, 10.379, 3.886]]}}, "run_times": ["melt and quench on the learned potential PET-MAD-S 1.6 (with VASP's single points, to correct its pressure), 6 runs (98 to 101 atoms): 5,406 to 7,275 s each on 4 vCPUs (AMD EPYC).", "r²SCAN+rVV10 relaxation in VASP, 6 runs (98 to 101 atoms): 171 to 819 s each on 16 vCPUs (AMD EPYC, Intel Xeon).", "r²SCAN response to a field in VASP, 4 runs (98 to 101 atoms): 631 to 1,241 s each on 16 vCPUs (AMD EPYC, Intel Xeon).", "r²SCAN+rVV10 force constants in VASP, 4 runs (98 to 101 atoms): 439 to 648 s each on 16 vCPUs (AMD EPYC).", "r²SCAN+rVV10 elastic constants in VASP, 6 runs (98 to 101 atoms): 573 to 775 s each on 16 vCPUs (AMD EPYC, Intel Xeon).", "HSE06 levels in VASP, 4 runs (98 to 101 atoms): 84 to 129 s each on 16 vCPUs (AMD EPYC, Intel Xeon).", "r²SCAN optical spectrum in VASP, 4 runs (98 to 101 atoms): 299 to 518 s each on 16 vCPUs (AMD EPYC, Intel Xeon)."]}